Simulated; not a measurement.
{"formula": "ScMnRu", "space_group": "Imma", "property": "orbital make-up of the electronic states", "method": {"name": "r²SCAN, with Löwdin's projections of the states", "program": "our DFT code", "known_error": "In our tests on 61 crystals, our DFT code and VASP agreed within 0.05 eV on a centre and 1 point on a share nine times in ten, but another choice of orbitals often changes a share by 10 to 60% of itself, and typically moves a centre by 0.1 eV, or by 0.3 for an early metal's d and 0.7 for a metal's p."}, "notes": ["Our DFT code projects the states on free atoms' orbitals, made orthogonal by Löwdin's method, and our own script averages over energy, so counts and shares are approximate.", "A shell's centre is the mean energy of the middle 80% of its filled states, over all its element's atoms, and its marks are the means around their 10% and 90% points. Its count includes its share of the bonds, so a formally empty shell has one too.", "Energies are from the Fermi level, and states are counted down to −12 eV, or −17 for Sc 3d. A shell may have gaps between its marks, so its centre is a mean and needn't be a level. Weight in a distant band can pull a mark far out, and the centre too.", "Densities of states are of both spins, and are converged to about 5%, except beside narrow peaks and in dips. Those at the Fermi level are averaged over about 0.1 eV, so beside a steep edge they take in its tail.", "The rest of the states lies in shells that aren't named, such as most elements' outer s, or in no orbital, as between the atoms. Most metals' empty p shells aren't projected on, so their neighbours' counts and shares take in part of that weight.", "The d shell of Sc is wide enough to take in part of the neighbours' states, so its weight in the filled states and at the Fermi level can be too high.", "The remaining notes are on the crystal's structure and ground state.", "r²SCAN can give a metal moments that are too large, or that the real one lacks, and can choose the wrong order.", "r²SCAN's large moments on Mn made several metals' volumes over 5% too large in our tests."], "structure": {"cell": {"a": 5.005, "b": 5.245, "c": 7.39}, "sites": [["Sc", "4e", 0, 0.25, 0.6262], ["Mn", "4c", 0.25, 0.25, 0.25], ["Ru", "4a", 0, 0, 0]], "relaxed_in": "r²SCAN", "starting_structure": "a calculated one from the Alexandria database"}, "values": {"filled_shells": {"Sc 3d": {"electrons_per_atom": 1.8, "centre_eV": -1.77, "lower_mark_eV": -4.0, "upper_mark_eV": -0.3}, "Mn 3d": {"electrons_per_atom": 5.6, "centre_eV": -2.88, "lower_mark_eV": -4.2, "upper_mark_eV": -0.8}, "Ru 4d": {"electrons_per_atom": 7.5, "centre_eV": -2.41, "lower_mark_eV": -4.2, "upper_mark_eV": -0.7}}, "states_at_the_fermi_level_per_eV_per_atom": 0.71, "mean_states_per_eV_per_atom_in_ranges_from_the_fermi_level": {"−1.5 to 0 eV": 0.98, "−0.3 to 0 eV": 0.8, "0 to 0.3 eV": 0.62, "0 to 1.5 eV": 0.86}, "shares_at_the_fermi_level_percent": {"Ru 4d": 36, "Sc 3d": 29, "Mn 3d": 19, "the rest": 15}, "states_at_the_fermi_level_per_eV_per_atom_of_its_element": {"Sc 3d": 0.63, "Mn 3d": 0.42, "Ru 4d": 0.77}}, "ground_state": {"method": "r²SCAN", "program": "our DFT code", "energy_above_hull_meV_per_atom": 6, "magnetic_order": "antiferromagnetic"}, "notes_on_the_results": {"notes": ["Within 1.5 eV of the Fermi level the density of states, per eV and atom and averaged over about 0.1 eV, is highest (1.17) at +1.35 eV. Within 1.5 eV of the Fermi level it is lowest (0.60) at +0.15 eV."]}, "run_times": {"this_property": ["Our DFT code, r²SCAN single point with density of states (6 atoms, 9×9×9 k-mesh, 16×16×16 k-mesh for the density of states, spin-polarised): 77 s on 16 vCPUs (AMD EPYC)."]}}